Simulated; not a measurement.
{"formula": "V6FePd", "space_group": "Pm-3", "property": "magnetic moments under pressure", "method": {"name": "r²SCAN, from cells of slightly less and more volume with the shape and atoms relaxed, at 0 K", "program": "dft", "known_error": "In our tests of r²SCAN on three strongly magnetic metals, the net moment's fall with pressure was within 12% of the measured one in two of them, but three times too small in YFe₂, and in 29 crystals whose d ln m/d ln V was 1 or more, another meta-GGA found no magnetic order in half, and typically differed by a factor of two in the rest."}, "notes": ["The remaining notes are on the crystal's structure and ground state.", "r²SCAN puts the magnetic metals Cr, Fe and Co too low in energy beside many of their compounds, so one that has been made can seem unstable, most of all where that element is among its competing phases.", "r²SCAN can give a metal moments that are too large, or that the real one lacks, and can choose the wrong order."], "structure": {"cell": {"a": 4.717}, "sites": [["V", "6f", 0.2436, 0, 0.5], ["Fe", "1a", 0, 0, 0], ["Pd", "1b", 0.5, 0.5, 0.5]], "relaxed_in": "r²SCAN", "starting_structure": "a guess, made by putting other elements into another crystal's structure, and relaxing or resizing it with learned potentials"}, "values": {"log_moment_slope_with_log_volume": 3.71, "hydrostatic_bulk_modulus_GPa": 199}, "ground_state": {"method": "r²SCAN", "program": "dft", "energy_above_hull_meV_per_atom": 9, "magnetic_order": "antiferromagnetic"}, "notes_on_the_results": {"notes": ["With 2% less and more volume (steps of 0.02 in ln V), and the shape and atoms relaxed, in the same magnetic order, the pressure changes by +4.14 and −3.81 GPa, which is a bulk modulus of 199 GPa.", "The integral of the spin density's size, which is 0.33 μB per atom, changes by −7.81% when squeezed and by +7.05% when stretched, so d ln m/d ln V is 3.71."]}, "run_times": {"this_property": ["r²SCAN relaxation in a fixed cell, 3 runs (16 atoms, 432 k-points, spin-polarised): from 25 s (3 steps) to 29 s (4 steps) on 16 vCPUs (AMD EPYC), summing to 79 s."]}}